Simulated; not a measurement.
{"formula": "Sr6MgCu2", "space_group": "Immm", "property": "orbital make-up of the electronic states", "method": {"name": "r²SCAN, with Löwdin's projections of the states", "program": "our DFT code", "known_error": "In our tests on 61 crystals, our DFT code and VASP agreed within 0.05 eV on a centre and 1 point on a share nine times in ten, but another choice of orbitals often changes a share by 10 to 60% of itself, and typically moves a centre by 0.1 eV, or by 0.3 for an early metal's d and 0.7 for a metal's p."}, "notes": ["Our DFT code projects the states on free atoms' orbitals, made orthogonal by Löwdin's method, and our own script averages over energy, so counts and shares are approximate.", "A shell's centre is the mean energy of the middle 80% of its filled states, over all its element's atoms, and its marks are the means around their 10% and 90% points. Its count includes its share of the bonds, so a formally empty shell has one too.", "Energies are from the Fermi level, and states are counted down to −12 eV. A shell may have gaps between its marks, so its centre is a mean and needn't be a level. Weight in a distant band can pull a mark far out, and the centre too.", "Densities of states are of both spins, and are converged to about 5%, except beside narrow peaks and in dips. Those at the Fermi level are averaged over about 0.1 eV, so beside a steep edge they take in its tail.", "The rest of the states lies in shells that aren't named, such as most elements' outer s, or in no orbital, as between the atoms. Most metals' empty p shells aren't projected on, so their neighbours' counts and shares take in part of that weight.", "The empty d shell of Sr is projected on for the shares, and not for the counts.", "The d shell of Sr is wide enough to take in part of the neighbours' states, so its weight at the Fermi level can be too high.", "The remaining notes are on the crystal's structure and ground state.", "r²SCAN can give a metal moments that are too large, or that the real one lacks, and can choose the wrong order."], "caution": "The crystal's structure or ground state is in some doubt; see the notes after the results.", "structure": {"cell": {"a": 10.582, "b": 11.146, "c": 11.698}, "sites": [["Sr", "8l", 0, 0.1912, 0.2414], ["Sr", "8m", 0.3189, 0, 0.3335], ["Sr", "8n", 0.2887, 0.1785, 0], ["Mg", "2a", 0, 0, 0], ["Mg", "2c", 0.5, 0.5, 0], ["Cu", "4g", 0, 0.3143, 0], ["Cu", "4j", 0.5, 0, 0.106]], "relaxed_in": "r²SCAN", "starting_structure": "a calculated one from the Alexandria database"}, "values": {"filled_shells": {"Cu 3d": {"electrons_per_atom": 9.9, "centre_eV": -2.76, "lower_mark_eV": -3.1, "upper_mark_eV": -2.5}}, "states_at_the_fermi_level_per_eV_per_atom": 0.91, "mean_states_per_eV_per_atom_in_ranges_from_the_fermi_level": {"−1.5 to 0 eV": 0.57, "−0.3 to 0 eV": 0.82, "0 to 0.3 eV": 0.93, "0 to 1.5 eV": 0.98}, "shares_at_the_fermi_level_percent": {"Sr 4d": 67, "Cu 3d": 1, "the rest": 32}, "states_at_the_fermi_level_per_eV_per_atom_of_its_element": {"Sr 4d": 0.92, "Cu 3d": 0.048}}, "ground_state": {"method": "r²SCAN", "program": "our DFT code", "energy_above_hull_meV_per_atom": 59, "magnetic_order": "ferromagnetic", "kind_of_order_is_decided_in_this_method": false}, "notes_on_the_results": {"notes": ["Within 1.5 eV of the Fermi level the density of states, per eV and atom and averaged over about 0.1 eV, is highest (1.33) at +0.80 eV. Within 1.5 eV of the Fermi level it is lowest (0.36) at −1.30 eV.", "The remaining notes are on the crystal's structure and ground state.", "The magnetic order is undecided, since no order with opposed spins was tried."]}, "run_times": {"this_property": ["Our DFT code, r²SCAN single point with density of states, 2 runs (18 atoms, 5×5×5 k-mesh, 9×9×9 k-mesh for the density of states, spin-polarised): 12 to 14 min each on 16 vCPUs (AMD EPYC).", "Of these, the runs added for the analysis of the shells (methods run: r²SCAN) used 3.3 vCPU-hours.", "Of these, the runs added for the analysis of the Fermi level (methods run: r²SCAN) used 3.8 vCPU-hours.", "A calculation may also rest on runs that weren't added for it."]}}